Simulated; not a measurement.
{"material": "amorphous MgZnO₂ on Si", "family": "amorphous insulators on silicon, germanium and other cubic channels", "design": {"channel": "Si", "host": "Zn", "guest": "Mg", "share": 0.5, "nitrogen": 0}, "what": "one cell of amorphous MgZnO₂", "formula": "Mg34Zn34O68", "method": "Quenched from the melt with the learned potential PET-MAD, which also gave the vibrations, and relaxed with its cell in r²SCAN (our DFT code). The gap with vibrations is from one snapshot, so its difference from the gap at rest is noisy. A gap is at Γ. It passes over one filled level for every 20 anions, and up to as many empty ones that are spread over fewer than ten atoms. The optical permittivity is from r²SCAN in VASP.", "check_against_measurements": {"summary": "This method failed its check, against internal photoemission from one group on 12 channels and photoemission from seven groups on silicon. Between channels, a change in the insulator's conduction edge over the channel's valence edge was 0.68 eV off (root mean square), where 0.5 was allowed and predicting no change gives 0.70. A change of insulator was 0.69 eV off for electrons, against 0.64, and 0.87 for holes, against 0.92. Without silica, both were about twice as far off as predicting no change. Against internal photoemission, the conduction edges of insulators other than silica lay 0.5 eV too low on silicon, on average, and 0.5 eV too high on germanium. Barriers for holes were 0.7 eV too high on average, and Al₂O₃'s and HfO₂'s on silicon 0.9 to 2.3 eV too high. Nine of the alloy channels weren't compared, SiGe among them. The channel's gap, which the barrier for electrons subtracts, is unchecked, as are the density, the permittivity and the bonds.", "properties": {}}, "caveats": ["By our own rule, a cell is partly crystallised if its cations' strongest Bragg peak is over half a perfect crystal's. Glassy ones have 0.15 to 0.4 of it, and some lie between.", "The hybrid's gaps of these glasses can miss those of real films by about 2 eV either way. Silica's is 9.9 eV against a measured 8.9 (Afanas'ev and Stesmans, 2000)."], "quench_ps": 15.0, "partly_crystallised": false, "density_g_cm3": 4.15, "optical_permittivity_zz": 3.492, "gap_ev": {"r2scan": 1.879, "hse06": 3.018, "dielectric_dependent_pbe0": 4.09, "dielectric_dependent_pbe0_with_vibrations": 3.942}, "cations": {"Mg": {"anions_around": 4.412, "median_bond_angstrom": 2.011}, "Zn": {"anions_around": 4.0, "median_bond_angstrom": 1.991}}, "largest_force_left_ev_angstrom": 0.041, "structure_from_learned_potential": {"lattice_angstrom": [[11.844, 0.0, 0.0], [0.0, 11.844, 0.0], [0.0, 0.0, 11.844]], "sites_fractional": [["Zn", 0.7348, 0.5635, 0.1844], ["O", 0.816, 0.9644, 0.2304], ["Mg", 0.7886, 0.7998, 0.276], ["O", 0.581, 0.3252, 0.0447], ["O", 0.7857, 0.1784, 0.0176], ["Zn", 0.3224, 0.4551, 0.3348], ["O", 0.8026, 0.4155, 0.2041], ["Mg", 0.667, 0.8754, 0.7839], ["Mg", 0.4091, 0.5628, 0.7842], ["O", 0.4417, 0.1986, 0.4532], ["O", 0.8847, 0.4028, 0.9943], ["Mg", 0.3565, 0.8599, 0.4982], ["Mg", 0.1756, 0.5218, 0.1531], ["Zn", 0.0524, 0.1323, 0.7638], ["O", 0.5845, 0.0494, 0.0941], ["O", 0.5235, 0.0635, 0.6157], ["Zn", 0.4668, 0.7951, 0.9175], ["Zn", 0.5789, 0.7319, 0.389], ["O", 0.1739, 0.1275, 0.3496], ["Mg", 0.7462, 0.3334, 0.0708], ["O", 0.9434, 0.2249, 0.8392], ["O", 0.3758, 0.9533, 0.3588], ["Zn", 0.2795, 0.4274, 0.9569], ["O", 0.9025, 0.6422, 0.6365], ["Mg", 0.8659, 0.0283, 0.6272], ["O", 0.0121, 0.5772, 0.1328], ["O", 0.0859, 0.7865, 0.7782], ["O", 0.6567, 0.5997, 0.3254], ["O", 0.4452, 0.584, 0.6204], ["Mg", 0.8431, 0.3673, 0.3558], ["Zn", 0.9483, 0.9448, 0.3451], ["Zn", 0.6637, 0.9116, 0.5046], ["O", 0.645, 0.036, 0.3989], ["Mg", 0.404, 0.6154, 0.0577], ["O", 0.2891, 0.0271, 0.1135], ["O", 0.7506, 0.9133, 0.6411], ["Mg", 0.2515, 0.7023, 0.3481], ["Zn", 0.4337, 0.9748, 0.7151], ["Mg", 0.9294, 0.0311, 0.1243], ["Mg", 0.7334, 0.3318, 0.5786], ["O", 0.1378, 0.4795, 0.5876], ["Zn", 0.9601, 0.4193, 0.1514], ["O", 0.1241, 0.0548, 0.8999], ["Mg", 0.8462, 0.0835, 0.8772], ["Mg", 0.7007, 0.9616, 0.0068], ["O", 0.5714, 0.3462, 0.6208], ["Zn", 0.9177, 0.3812, 0.8109], ["Mg", 0.4887, 0.0459, 0.4488], ["Mg", 0.6755, 0.6571, 0.8817], ["O", 0.0352, 0.1643, 0.098], ["Zn", 0.6555, 0.9976, 0.2401], ["O", 0.7561, 0.771, 0.443], ["Zn", 0.9594, 0.682, 0.7826], ["Zn", 0.6454, 0.1193, 0.7169], ["Mg", 0.2172, 0.9865, 0.2718], ["O", 0.3225, 0.2614, 0.6792], ["Mg", 0.3823, 0.2435, 0.8406], ["O", 0.4796, 0.4374, 0.3807], ["O", 0.713, 0.2854, 0.4108], ["O", 0.676, 0.4884, 0.8394], ["Zn", 0.5643, 0.4737, 0.9687], ["Zn", 0.022, 0.914, 0.8846], ["O", 0.5199, 0.8237, 0.5152], ["O", 0.9302, 0.5131, 0.4042], ["O", 0.9614, 0.7783, 0.2985], ["O", 0.8702, 0.9499, 0.9899], ["Zn", 0.6127, 0.747, 0.1071], ["Zn", 0.7769, 0.5987, 0.4377], ["Mg", 0.3129, 0.2124, 0.3599], ["Mg", 0.7593, 0.547, 0.6946], ["O", 0.2398, 0.5763, 0.0015], ["O", 0.782, 0.7114, 0.1351], ["Zn", 0.2591, 0.9728, 0.8786], ["Mg", 0.8735, 0.7841, 0.0175], ["O", 0.2421, 0.7401, 0.5138], ["Zn", 0.0, 0.6237, 0.2942], ["O", 0.6873, 0.0322, 0.8545], ["Zn", 0.945, 0.2474, 0.9993], ["O", 0.4306, 0.223, 0.2335], ["Zn", 0.5339, 0.7229, 0.6483], ["Mg", 0.0902, 0.4167, 0.371], ["O", 0.2291, 0.8143, 0.2268], ["O", 0.7664, 0.1641, 0.6157], ["O", 0.6037, 0.8361, 0.252], ["O", 0.3624, 0.4786, 0.1683], ["Zn", 0.4359, 0.0856, 0.1467], ["Mg", 0.0501, 0.1515, 0.4652], ["Mg", 0.5473, 0.2852, 0.3618], ["Zn", 0.2862, 0.8588, 0.079], ["O", 0.257, 0.6212, 0.7528], ["O", 0.4158, 0.416, 0.861], ["O", 0.65, 0.8127, 0.9527], ["Zn", 0.1799, 0.705, 0.9035], ["Zn", 0.1857, 0.8129, 0.6563], ["Zn", 0.8027, 0.7637, 0.6052], ["O", 0.2982, 0.2702, 0.9959], ["Mg", 0.5083, 0.5515, 0.2645], ["O", 0.502, 0.8417, 0.7646], ["Mg", 0.4235, 0.3286, 0.111], ["O", 0.6837, 0.7033, 0.7194], ["O", 0.1719, 0.5642, 0.3203], ["Zn", 0.1364, 0.5192, 0.7447], ["Zn", 0.1887, 0.1433, 0.0297], ["O", 0.4364, 0.7788, 0.0911], ["O", 0.9462, 0.004, 0.7639], ["O", 0.0538, 0.9751, 0.2226], ["O", 0.9825, 0.2773, 0.3762], ["O", 0.3507, 0.0803, 0.8117], ["Zn", 0.0662, 0.8178, 0.1685], ["O", 0.4178, 0.6825, 0.3294], ["Mg", 0.4318, 0.8306, 0.2521], ["O", 0.8488, 0.6694, 0.9017], ["Zn", 0.2097, 0.3248, 0.5821], ["Mg", 0.5414, 0.4818, 0.5294], ["O", 0.2351, 0.3479, 0.4195], ["O", 0.1068, 0.3741, 0.2013], ["Mg", 0.4669, 0.2243, 0.6092], ["Zn", 0.2562, 0.1047, 0.6661], ["Zn", 0.5812, 0.3712, 0.7793], ["O", 0.0189, 0.5154, 0.8416], ["O", 0.5763, 0.5731, 0.1085], ["O", 0.049, 0.7907, 0.0062], ["O", 0.2942, 0.826, 0.9197], ["O", 0.7017, 0.5096, 0.5457], ["O", 0.5506, 0.2179, 0.8215], ["O", 0.9187, 0.0451, 0.4686], ["O", 0.2835, 0.9447, 0.6257], ["Mg", 0.7692, 0.1344, 0.4479], ["Mg", 0.0771, 0.2175, 0.247], ["O", 0.1143, 0.1776, 0.617], ["Mg", 0.9439, 0.5596, 0.9814], ["Mg", 0.6203, 0.1708, 0.9663], ["Mg", 0.28, 0.5975, 0.5859], ["O", 0.4929, 0.63, 0.9074], ["Zn", 0.9656, 0.5018, 0.572], ["O", 0.8626, 0.41, 0.6638]]}, "structure_after_r2scan": {"lattice_angstrom": [[11.518, 0.059, 0.085], [0.059, 12.007, -0.061], [0.085, -0.061, 11.971]], "sites_fractional": [["Zn", 0.7398, 0.5632, 0.1812], ["O", 0.8178, 0.9578, 0.2248], ["Mg", 0.7888, 0.7967, 0.2751], ["O", 0.5767, 0.328, 0.0419], ["O", 0.7841, 0.1814, 0.0133], ["Zn", 0.3193, 0.4571, 0.34], ["O", 0.7991, 0.413, 0.2056], ["Mg", 0.6704, 0.8737, 0.7831], ["Mg", 0.4101, 0.5652, 0.7853], ["O", 0.4406, 0.1988, 0.4517], ["O", 0.8858, 0.4036, 0.9969], ["Mg", 0.3535, 0.8613, 0.4991], ["Mg", 0.181, 0.519, 0.1562], ["Zn", 0.0529, 0.1354, 0.7612], ["O", 0.5864, 0.0511, 0.096], ["O", 0.5208, 0.0652, 0.6136], ["Zn", 0.4673, 0.7939, 0.9182], ["Zn", 0.5773, 0.7308, 0.3893], ["O", 0.1717, 0.1274, 0.3456], ["Mg", 0.7444, 0.3332, 0.0716], ["O", 0.9448, 0.2298, 0.8404], ["O", 0.3743, 0.9521, 0.3611], ["Zn", 0.2773, 0.4294, 0.9526], ["O", 0.908, 0.64, 0.6374], ["Mg", 0.8673, 0.0264, 0.6238], ["O", 0.0127, 0.5723, 0.1377], ["O", 0.0798, 0.7916, 0.7798], ["O", 0.6605, 0.6008, 0.3226], ["O", 0.4452, 0.5863, 0.6223], ["Mg", 0.8371, 0.369, 0.3567], ["Zn", 0.9491, 0.9437, 0.341], ["Zn", 0.6651, 0.9091, 0.5035], ["O", 0.6467, 0.0313, 0.3987], ["Mg", 0.4052, 0.616, 0.059], ["O", 0.2889, 0.0283, 0.1138], ["O", 0.7532, 0.9097, 0.6391], ["Mg", 0.2475, 0.7029, 0.3515], ["Zn", 0.4358, 0.9738, 0.714], ["Mg", 0.9333, 0.0268, 0.1206], ["Mg", 0.7365, 0.3289, 0.5802], ["O", 0.1444, 0.4816, 0.594], ["Zn", 0.9612, 0.4168, 0.1513], ["O", 0.1212, 0.0564, 0.9007], ["Mg", 0.846, 0.0877, 0.8755], ["Mg", 0.6976, 0.9621, 0.0026], ["O", 0.5705, 0.3486, 0.6216], ["Zn", 0.9123, 0.3845, 0.8148], ["Mg", 0.4865, 0.0468, 0.4486], ["Mg", 0.6764, 0.6562, 0.8797], ["O", 0.0321, 0.1641, 0.1011], ["Zn", 0.654, 0.9929, 0.2404], ["O", 0.7582, 0.7688, 0.4431], ["Zn", 0.9609, 0.6775, 0.7839], ["Zn", 0.6438, 0.1175, 0.7177], ["Mg", 0.2179, 0.9866, 0.2713], ["O", 0.321, 0.2604, 0.6799], ["Mg", 0.3802, 0.2444, 0.8386], ["O", 0.4801, 0.4392, 0.3819], ["O", 0.71, 0.2823, 0.413], ["O", 0.6792, 0.4874, 0.8365], ["Zn", 0.5672, 0.4746, 0.9679], ["Zn", 0.0193, 0.9168, 0.8811], ["O", 0.5192, 0.8218, 0.5177], ["O", 0.9326, 0.5097, 0.4051], ["O", 0.9655, 0.7758, 0.3001], ["O", 0.8726, 0.9506, 0.985], ["Zn", 0.6148, 0.7463, 0.1069], ["Zn", 0.7778, 0.5996, 0.4368], ["Mg", 0.3098, 0.2145, 0.3593], ["Mg", 0.7604, 0.5462, 0.6908], ["O", 0.2406, 0.576, 0.0036], ["O", 0.7858, 0.7096, 0.1342], ["Zn", 0.2611, 0.9742, 0.8778], ["Mg", 0.8712, 0.7852, 0.0142], ["O", 0.237, 0.743, 0.5167], ["Zn", 0.9996, 0.6216, 0.2967], ["O", 0.6845, 0.0307, 0.8531], ["Zn", 0.9475, 0.2475, 0.9987], ["O", 0.4283, 0.2274, 0.2329], ["Zn", 0.5339, 0.7242, 0.6486], ["Mg", 0.0858, 0.4151, 0.3691], ["O", 0.2344, 0.8139, 0.2287], ["O", 0.7663, 0.1624, 0.6141], ["O", 0.6038, 0.8336, 0.253], ["O", 0.3627, 0.4813, 0.1718], ["Zn", 0.4354, 0.0902, 0.149], ["Mg", 0.0487, 0.153, 0.4637], ["Mg", 0.5449, 0.2868, 0.3606], ["Zn", 0.2863, 0.8625, 0.0797], ["O", 0.2545, 0.6272, 0.7587], ["O", 0.4134, 0.4173, 0.854], ["O", 0.6544, 0.8123, 0.9522], ["Zn", 0.1791, 0.7076, 0.9062], ["Zn", 0.1787, 0.8189, 0.6573], ["Zn", 0.8067, 0.7606, 0.603], ["O", 0.2955, 0.2734, 0.994], ["Mg", 0.5085, 0.551, 0.2645], ["O", 0.5014, 0.8418, 0.7663], ["Mg", 0.4171, 0.3312, 0.112], ["O", 0.6862, 0.7017, 0.7194], ["O", 0.173, 0.5624, 0.3235], ["Zn", 0.143, 0.514, 0.7511], ["Zn", 0.1886, 0.1433, 0.0279], ["O", 0.4376, 0.7775, 0.0911], ["O", 0.946, 0.0096, 0.7605], ["O", 0.0562, 0.9698, 0.2175], ["O", 0.9777, 0.2769, 0.3768], ["O", 0.3514, 0.0817, 0.8103], ["Zn", 0.0676, 0.8121, 0.1681], ["O", 0.4177, 0.6828, 0.331], ["Mg", 0.4277, 0.8276, 0.2524], ["O", 0.8498, 0.6672, 0.9041], ["Zn", 0.2093, 0.3252, 0.5823], ["Mg", 0.541, 0.4815, 0.5303], ["O", 0.2309, 0.3472, 0.4211], ["O", 0.1101, 0.3721, 0.2035], ["Mg", 0.4682, 0.2258, 0.6054], ["Zn", 0.2577, 0.106, 0.6647], ["Zn", 0.5802, 0.3717, 0.7789], ["O", 0.0198, 0.5136, 0.845], ["O", 0.5789, 0.5726, 0.107], ["O", 0.0501, 0.7855, 0.0081], ["O", 0.2932, 0.83, 0.9225], ["O", 0.7055, 0.5078, 0.5426], ["O", 0.5532, 0.2202, 0.8213], ["O", 0.92, 0.0423, 0.4652], ["O", 0.2801, 0.9462, 0.6269], ["Mg", 0.7679, 0.1333, 0.4478], ["Mg", 0.0743, 0.2188, 0.2471], ["O", 0.1128, 0.1784, 0.6138], ["Mg", 0.947, 0.5607, 0.9861], ["Mg", 0.6179, 0.1732, 0.9656], ["Mg", 0.2764, 0.6045, 0.5915], ["O", 0.4949, 0.6297, 0.9079], ["Zn", 0.9702, 0.5003, 0.5725], ["O", 0.8657, 0.4086, 0.6644]]}, "run_times": ["r²SCAN and HSE06 on the channel's crystal in our DFT code (8 atoms): 26 s on 16 vCPUs (Intel Xeon).", "melt, quench and vibrations of the glass with PET-MAD, 6 runs (136 atoms): 1,378 to 4,436 s each on 4 vCPUs (AMD EPYC, Intel Xeon).", "r²SCAN relaxation of the glass in our DFT code, 6 runs (136 atoms): 295 to 636 s each on 16 vCPUs (AMD EPYC, Intel Xeon).", "levels of the glass in our DFT code, once with HSE06 and twice with dielectric-dependent PBE0, 6 runs (136 atoms): 418 to 1,185 s each on 16 vCPUs (AMD EPYC, Intel Xeon).", "melt and quench of the insulator on the channel with PET-MAD, 10 runs (256 atoms): 845 to 4,415 s each on 16 vCPUs (AMD EPYC, Intel Xeon).", "r²SCAN relaxation of the stack in our DFT code, 10 runs (256 atoms): 125 to 517 s each on 16 vCPUs (AMD EPYC, Intel Xeon)."]}